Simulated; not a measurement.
{"formula": "YFeO4", "space_group": "I4_1/amd", "property": "magnetic ordering temperature, exchange couplings and magnons", "method": {"name": "r²SCAN+U (U = 2.5 eV on Fe) fit to collinear orders' energies, with a classical Monte Carlo", "program": "The DFT code and UppASD 6.0.2", "known_error": "On oxides and fluorides with a U it was mostly too low, and came within a quarter of the measured ordering temperature for 7 of 9 in our first test but only 1 of 11 in a second, where it gave 0.1 to 2 times the measured one, and it was far too high for a ferromagnetic iodide."}, "notes": ["These values belong to the calculated collinear order, which may well not be the real one, and another order would have others.", "The couplings are from the energies of collinear orders, with the relaxed crystal held. 12 runs were made, in cells of up to 24 atoms. The k-meshes have 54 to 125 points.", "The model leaves out anisotropy, which can hold a collinear order against a small gain.", "The Curie–Weiss temperature is much rougher than an ordering temperature, and can have the wrong sign where couplings compete.", "A coupling's neighbours are the number of such pairs that an atom of its first site has, on average.", "With the same couplings, quantum spins S would have mean-field and Curie–Weiss temperatures (S + 1)/S times as large as these classical ones.", "With a U the couplings and magnons may still be too strong. Classical spins order too low, which can hide that in the temperature.", "The remaining notes are on the crystal's structure and ground state.", "In our tests on oxides, the gap in r²SCAN with a U missed measured ones by 0.5 eV on average, and was about as often too wide as too narrow.", "r²SCAN+U can choose the wrong magnetic order, or give one to a crystal that really has none."], "structure": {"origin_choice": 2, "cell": {"a": 7.062, "c": 6.351}, "sites": [["Y", "4a", 0, 0.75, 0.125], ["Fe", "4b", 0, 0.25, 0.375], ["O", "16h", 0, 0.0743, 0.1894]], "relaxed_in": "r²SCAN+U (U = 2.5 eV on Fe)", "starting_structure": "a calculated one from the Alexandria database"}, "values": {"curie_temperature_K": null, "mean_field_temperature_K": null, "curie_weiss_temperature_K": 135, "model_keeps_the_order": false, "magnon_bandwidth_meV": null, "mean_spins_with_what_they_induce_μB": {"Fe": 3.0}, "chief_couplings": [{"pair": "Fe–Fe", "distance_Å": 3.87, "neighbours": 4, "J_meV": -0.42}, {"pair": "Fe–Fe", "distance_Å": 5.92, "neighbours": 4, "J_meV": 9.3}, {"pair": "Fe–Fe", "distance_Å": 5.92, "neighbours": 8, "J_meV": 0.15}, {"pair": "Fe–Fe", "distance_Å": 6.35, "neighbours": 2, "J_meV": -1.4}, {"pair": "Fe–Fe", "distance_Å": 7.06, "neighbours": 4, "J_meV": 0.29}]}, "ground_state": {"method": "r²SCAN+U", "program": "dft", "energy_above_hull_meV_per_atom": 204, "magnetic_order": "ferromagnetic"}, "notes_on_the_results": {"notes": ["They are fitted to E = −Σ J e·e over pairs of unit vectors, so a positive J favours parallel spins. There are 5 couplings, out to 7.1 Å, which take in those of longer bonds. The fit misses the energies by 0.09 meV per spin, where those energies span 35 meV per spin.", "All of one atom's couplings add up to: Fe +35.0 meV.", "Cooled in UppASD, the model ends in a spiral with a period of about 6.6 Å, 2.4 meV per spin below this order. That gain is 12.0% of the cooled state's energy. In that state the Fe–Fe pairs at 5.92 Å that are parallel in this order have a mean cosine of 0.00, and the Fe–Fe pairs at 6.35 Å that are parallel in this order have a mean cosine of −0.50.", "In a classical Monte Carlo (UppASD) the cooled state orders at 104 K, against 154 K in mean field. Since that state isn't the collinear order that was calculated, neither of its temperatures is given as a value.", "The remaining notes are on the crystal's structure and ground state.", "The gap depends on the magnetic order: on the k-points of the final runs in r²SCAN+U, an order with opposed spins at +5.9 meV per Fe has a gap about 0.5 eV wider than the given order's."]}, "run_times": {"this_property": ["r²SCAN+U single point, 5 runs (spin-polarised): from 12 s (12 atoms, 5×5×5 k-mesh) to 31 s (24 atoms, 54 k-points) on 4 vCPUs (AMD EPYC), summing to 92 s.", "r²SCAN+U single point, 7 runs (24 atoms, spin-polarised): from 7 s to 19 s (both of those: 75 k-points) on 16 vCPUs (AMD EPYC), summing to 99 s.", "UppASD, classical Heisenberg Monte Carlo temperature scan with the model's ground state (2 spins and 22 couplings per cell, supercells of some thousands of spins): 43 s on 16 vCPUs (AMD EPYC).", "Together these used 44 vCPU-minutes."]}}